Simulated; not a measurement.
{"formula": "W3Si4", "space_group": "I4/mmm", "property": "vacancy", "of": {"defect": "Si vacancy", "site": ["Si", "4e", 0, 0, 0.4312], "charge": 0}, "method": {"name": "r²SCAN supercell, relaxed in a fixed cell", "program": "dft", "known_error": "In 25 pure metals the vacancy's energy was 0.3 eV from the measured one on average and up to 1.1 eV off; no alloy or metallic compound was checked, and of magnetic compounds only two oxides, whose O vacancies were 0.3 and 0.9 eV too high."}, "notes": ["It is in a supercell of 63 atoms that repeats every 9.5 Å.", "In the compound the chemical potential of Si is at most its element's, and wherever it is lower, the vacancy costs less by as much.", "An element's sites are numbered in the order in which the structure lists them.", "The values leave out spin–orbit coupling."], "structure": {"cell": {"a": 3.183, "c": 18.991}, "sites": [["W", "2a", 0, 0, 0], ["W", "4e", 0, 0, 0.2949], ["Si", "4e", 0, 0, 0.1405], ["Si", "4e", 0, 0, 0.4312]], "relaxed_in": "r²SCAN", "starting_structure": "a calculated one from the Alexandria database"}, "values": {"formation_energy_with_its_atom_put_in_its_element_eV": 2.53, "the_same_with_no_atom_moved_eV": 3.26, "element_as": "Si (space group Fd-3m)", "change_of_net_moment_muB": 0.0}, "ground_state": {"method": "r²SCAN", "program": "dft", "energy_above_hull_meV_per_atom": 0, "magnetic_order": "none"}, "notes_on_the_results": {"notes": ["Of the sites that DFT relaxed, the cheapest is Si2.", "Relaxing moves the nearest atoms: 5 W by 0.08 Å outwards on average; 5 Si by 0.12 Å inwards.", "A learned potential (PET-OMat) gave DFT its first guesses, and found no other low minimum by pushing the atoms around this vacancy. Also relaxed: Si1, 0.23 eV higher (its largest move is Si's 0.16 Å). That comparison is only on the relaxation's coarser k-points."]}, "run_times": {"this_property": ["The learned potential PET-OMat, relaxations of a supercell with a vacancy (62 atoms, 2 defect positions): 43 s on 16 vCPUs (AMD EPYC).", "r²SCAN relaxation in a fixed cell, 3 runs (16 k-points): from 47 s to 60 s (both of those: 62 atoms, 6 steps) on 4 vCPUs (Intel Xeon 6975P-C), summing to 2.8 min.", "r²SCAN single point, 8 runs: from 2 s (7 atoms, 144 k-points) to 86 s (62 atoms, 16 k-points, spin-polarised) on 4 vCPUs, summing to 7.0 min.", "r²SCAN single point (62 atoms, 200 k-points): 45 s on 16 vCPUs (AMD EPYC).", "Together these used 62 vCPU-minutes.", "Its runs, timed or not, include those on the perfect crystal, but not any shared ones behind its element's energy."]}}